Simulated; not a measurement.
{"formula": "Ba8NSe3S3", "space_group": "R-3m", "property": "magnetic ground state among collinear orders", "method": {"name": "r²SCAN+rVV10", "program": "dft", "known_error": "On metals with no moment on V to Ni or in an f shell in our tests, it told rightly whether a magnet has a net moment or is an antiferromagnet in 4 of 7, gave moments to 7 of 18 that have no magnetic order, and made weak magnets' moments several times too large. Its competing phases and elements may have used any of our builds. Put on one zero, their energies agreed within 0.13 meV per atom in nine of ten, but about one magnetic run in fifty ended in another state."}, "notes": ["The polarisation is averaged over about 0.1 eV.", "r²SCAN+rVV10 can give a metal moments that are too large, or that the real one lacks, and can choose the wrong order."], "caution": "Some of these results are doubtful; see the notes after them.", "values": {"magnetic_order": "ferromagnetic", "kind_of_order_is_decided_in_this_method": false, "net_moment_μB_per_formula_unit": 0.98, "magnetisation_T": 0.021, "list_of_orders": [{"order": "parallel spins", "energy_meV_per_magnetic_atom": 0}, {"order": "no moments", "energy_meV_per_magnetic_atom": 27}]}, "structure": {"cell": {"a": 9.058, "c": 22.433}, "sites": [["Ba", "6c", 0, 0, 0.2528], ["Ba", "18h", 0.1517, 0.8483, 0.0732], ["N", "3a", 0, 0, 0], ["Se", "9d", 0.5, 0, 0.5], ["S", "9e", 0.5, 0, 0]], "relaxed_in": "r²SCAN+rVV10", "starting_structure": "a calculated one from the Alexandria database"}, "ground_state": {"method": "r²SCAN+rVV10", "program": "dft", "energy_above_hull_meV_per_atom": 49}, "notes_on_the_results": {"notes": ["By their coarse meshes of k-points, the list's energies can be several meV off.", "The magnetic order is undecided, since a rougher run with opposed spins, which are slight within the atomic spheres, ended near or below parallel spins and wasn't followed up. The values are for the lowest of the other states. The moment lies between the atoms.", "No state is clearly lower than this one, of those found from five collinear starts. The list's distances and energies, per magnetic atom, are from rougher runs with fewer k-points, on the structure relaxed from parallel spins. With the two compared states relaxed and with the full k-points, the best other state lies 25 meV per magnetic atom higher. Most of the moment lies outside the spheres of the atoms that count as magnetic, so these energies aren't couplings between those atoms' spins. One rougher run, whose opposed spins are slight within the atomic spheres, ended 1.0 meV per magnetic atom below parallel spins, and isn't counted among the other states. So parallel spins may lead by less or not at all. The atoms that count as magnetic here are 3/4 of the Ba and all of the N.", "The minority spin has a gap of 1.62 eV, with the Fermi level within 0.05 eV of its upper edge.", "The ground state's bands, in r²SCAN+rVV10, touch or overlap only slightly, and that functional can close a real gap."]}}